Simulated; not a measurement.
{"formula": "La3Mo4O16F", "space_group": "P-1", "property": "point defect", "of": {"defect": "interstitial H"}, "method": {"name": "HSE06 supercell at one k-point, with the atoms held where r²SCAN left them after a search in PBEsol, and corrected for its size", "program": "VASP 6.6.1, with our DFT code for the band gap and the permittivities, and pydefect 0.10.1 for the correction", "known_error": "Hydrogen's levels were 0.09 eV from measured ones on average in eight semiconductors, though in wide gaps it came out deep where a shallow state is also seen."}, "notes": ["Charges from +1 to −1 were calculated, in a supercell of 96 atoms whose images lie 9.4 Å apart. There, at one mean-value k-point, away from Γ, VASP relaxed eleven defect structures with PBEsol, and then, with r²SCAN, the best at each charge that the defect held. A relaxation stops, often at its first step in the second functional, once it is predicted to gain under 4 meV more in the first or 8 meV in the second, and that gain is counted. One that runs out of steps may have up to 50 meV left. The size correction (after Kumagai and Oba) uses a static permittivity of 11.8 to 14.1 by axis.", "Only its likeliest places were calculated, so a lower one may have been missed. Only the nearest neighbours are listed, so longer bonds may be left out.", "The remaining notes are on the crystal's structure and ground state.", "In a wide-gap oxide of Ti, V, Nb, Ta, Mo or W, the gap in r²SCAN is typically 0 to 15% below the measured edge of absorption, by our tests."], "caution": "Some of these results are doubtful; see the notes after them.", "structure": {"cell": {"a": 7.255, "b": 7.461, "c": 14.74, "alpha": 102.36, "beta": 101.33, "gamma": 100.24}, "sites": [["La", "2i", 0.1085, 0.1643, 0.2389], ["La", "2i", 0.2162, 0.7206, 0.3774], ["La", "2i", 0.2797, 0.6555, 0.1052], ["Mo", "2i", 0.1603, 0.4255, 0.8309], ["Mo", "2i", 0.2286, 0.2598, 0.4883], ["Mo", "2i", 0.3089, 0.0918, 0.015], ["Mo", "2i", 0.4003, 0.9246, 0.6715], ["O", "2i", 0.0291, 0.7859, 0.2139], ["O", "2i", 0.0697, 0.2275, 0.5616], ["O", "2i", 0.0915, 0.5448, 0.9321], ["O", "2i", 0.1249, 0.543, 0.7412], ["O", "2i", 0.1429, 0.9613, 0.9081], ["O", "2i", 0.164, 0.4168, 0.4186], ["O", "2i", 0.191, 0.9176, 0.7151], ["O", "2i", 0.2086, 0.0572, 0.3921], ["O", "2i", 0.24, 0.3051, 0.0436], ["O", "2i", 0.2631, 0.9957, 0.1141], ["O", "2i", 0.3346, 0.8928, 0.5466], ["O", "2i", 0.3951, 0.388, 0.8611], ["O", "2i", 0.4349, 0.8498, 0.2765], ["O", "2i", 0.4505, 0.8272, 0.0001], ["O", "2i", 0.4635, 0.3375, 0.5595], ["O", "2i", 0.4752, 0.2444, 0.3], ["F", "2i", 0.2317, 0.4854, 0.2309]], "relaxed_in": "r²SCAN", "starting_structure": "a calculated one from the Materials Project"}, "values": {"host_band_gap_eV": 5.09, "stable_charges": [1, 0, -1], "transition_levels": [{"charges": "+1/0", "above_valence_band_eV": 3.7, "below_conduction_band_eV": 1.39}, {"charges": "0/-1", "above_valence_band_eV": 4.76, "below_conduction_band_eV": 0.33}]}, "ground_state": {"method": "r²SCAN", "program": "our DFT code", "energy_above_hull_meV_per_atom": 8, "magnetic_order": "none"}, "notes_on_the_results": {"notes": ["VASP then ran HSE06 on three of the defect's structures and on the perfect cell, with the atoms held. Those are the states that were stable in r²SCAN or might become so, and the hybrid hasn't tested any other charge. The valence-band top is the perfect cell's highest level, moved by r²SCAN's step from its k-point to the true top, and the gap of 5.1 eV is HSE06's by our DFT code.", "As the Fermi level rises through the gap, the defect's charge goes from +1 to 0, then −1. (+1/0) lies 3.70 eV above the valence-band top and 1.39 eV below the conduction-band bottom. (0/−1) lies 4.76 eV above the valence-band top and 0.33 eV below the conduction-band bottom.", "Counting from the valence-band top, the study from r²SCAN's energies, in the same gap, has (+1/0) at 3.83 eV; (0/−1) at 4.37 eV.", "At a charge of +1, it has 2 O at 1.15 to 1.26 Å. At a charge of 0, with one unpaired electron and 87% of the atoms' spin on one Mo, it has 1 O at 0.98 Å. At a charge of −1, it has 1 Mo at 1.75 Å.", "At a charge of −1, HSE06 leaves a force of 0.8 eV/Å, net of any in the perfect cell, on an atom, so that state might gain up to some tenths of an eV by relaxing.", "In the study in r²SCAN, the last electron at a charge of −1 is bound hardly more deeply, if at all, than one that traps itself in the perfect crystal, which gains 1.06 eV with its self-interaction avoided. So it may belong or pass to the host, and that charge may not be stable. In such a compound of Mo, HSE06's gap may be too wide as well as too narrow, and the levels' depths err with it."]}, "run_times": {"this_property": ["Our DFT code, r²SCAN single point (48 atoms, 18 k-points): 17 s on 16 vCPUs (AMD EPYC).", "Our DFT code, HSE06 single point with band energies (48 atoms, 8 k-points, bands at 5 k-points): 8.1 min on 32 vCPUs (AMD EPYC).", "Our DFT code, r²SCAN single point with band energies (48 atoms, 32 k-points, bands at 4 k-points): 11 s on 16 vCPUs (AMD EPYC).", "Our DFT code, r²SCAN DFPT Γ-point phonons, permittivity and Born charges with their ground state (48 atoms, 18 k-points, further k-points of its own for the field's response): 5.0 min on 16 vCPUs (AMD EPYC).", "pydefect, finite-size charge corrections, 14 runs: 2 to 3 s each on 4 vCPUs, summing to 33 s.", "Its runs, timed or not, include those on the perfect crystal, and the semilocal search for the defect's structures."]}}